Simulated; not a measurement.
{"formula": "CeRuAsO", "space_group": "P4/nmm", "property": "phonon-limited electrical resistivity", "method": {"name": "An attempt at harmonic phonons and their coupling to each spin's electrons by linear response in PBEsol, without spin–orbit coupling, and then at the Boltzmann equation with the spins held as they came out, whose result our own script scales to the converged plasma energies", "program": "dft"}, "notes": ["Magnons and disorder of the spins are left out. They add to the resistivity and mix the two spins' currents, the more so the nearer the ordering temperature is, which isn't calculated here. PBEsol treats the f electrons of Ce as ordinary band electrons, which is wrong where they are nearly localised. Spin–orbit coupling, which mixes the spins, is left out too, and may matter with Ce.", "These numbers are for spins that are held in order, which can itself make directions differ. If the real crystal orders only below 300 K, or not at all, then at 300 K its current isn't polarised, and any disordered moments may scatter more than the phonons do.", "It's in PBEsol since we don't run r²SCAN's linear response on magnets.", "The remaining notes are on the crystal's structure and ground state.", "r²SCAN leaves the 4f electron of trivalent Ce at the Fermi level, which can make an insulator a metal. A partly filled 4f shell has several states in r²SCAN, and a calculation can end in one that is up to 0.1 eV per atom above the lowest.", "r²SCAN can give a metal moments that are too large, or that the real one lacks, and can choose the wrong order."], "caution": "Some of these results are doubtful; see the notes after them.", "structure": {"origin_choice": 2, "cell": {"a": 4.09, "c": 8.217}, "sites": [["Ce", "2c", 0.25, 0.25, 0.3565], ["Ru", "2a", 0.75, 0.25, 0], ["As", "2c", 0.25, 0.25, 0.844], ["O", "2b", 0.75, 0.25, 0.5]], "relaxed_in": "r²SCAN", "starting_structure": "a calculated one from the Materials Project"}, "values": {"resistivity_300K_microohm_cm": null}, "ground_state": {"method": "r²SCAN", "program": "dft", "energy_above_hull_meV_per_atom": 0, "magnetic_order": "ferromagnetic", "kind_of_order_is_decided_in_this_method": false}, "notes_on_the_results": {"notes": ["No value is given. Its Fermi surface has features that are too fine for the mesh. There were 3 runs, in which the phonons' mesh, the k-points and the Fermi surface's mesh stood for supercells of the following widths. At 11, 34 and 91 Å, the Fermi surface wasn't well resolved. At 11, 34 and 136 Å, the same happened. At 11, 34 and 181 Å, the same happened. No larger mesh was tried, by our limits on a calculation's memory and time.", "The run's numbers follow all the same. They may be far off.", "The DFT code relaxed the crystal again in PBEsol, starting from the ground state's magnetic order, where its volume is 5.3% smaller and its cell's proportions change by 3%. The moments within its atoms' spheres are 29% below the ground state's, and its net moment is 0.65 μB per formula unit, against the ground state's 0.83. Linear response gave its harmonic phonons and their coupling to each spin's electrons, on a mesh that stands for a supercell 11 Å wide.", "With the spins held as they came out, the Boltzmann equation gives a perfect crystal 76.8 μΩ cm from phonons at 300 K, as the inverse of its mean conductivity. It is 52.5 in the plane of a and b, and 1056 along c. The mean free path, weighted by the current, is 6.95 nm.", "Carriers, in PBEsol: those of the majority spin have a plasma energy of 0.68 eV and 0.41 states per eV per atom, with λ = 0.11 and λ_tr = 0.13. Those of the minority have a plasma energy of 1.41 eV and 0.15 states per eV per atom, with λ = 0.14 and λ_tr = 0.16. λ_tr counts each collision by how much it turns the current.", "By Ziman's formula, each spin's conductivity goes as its plasma energy squared over λ_tr. If only phonons scatter, and no collision flips a spin, the current's spin polarisation is then −54% in the mean over directions, and runs from −54% to −14% with the direction.", "By Drude's formula, the resistivity is scaled from the plasma energies on the Fermi surface's mesh to the converged ones. On half as many points along each axis of that mesh, it differs by up to 1%. For a spin that carries much of the current, the density of states on the mesh for the Fermi surface is 18% below the converged one, so λ is probably about as much too low. These numbers are from the run at 11, 34 and 181 Å. At q = (0, 0, 0.5), q = (0.5, 0, 0.5) and q = (0.5, 0.5, 0.5) in the reciprocal axes of the cell that is given, where a distortion would double the primitive cell, the phonons are merely interpolated, so an instability there could be missed.", "The remaining notes are on the crystal's structure and ground state.", "The magnetic order is undecided, since the states that were compared may fill their orbitals differently."], "on_the_method": {"known_error": "It leaves out magnons and disorder of the spins, and in our tests it gave 0.24 to 0.79 times the measured resistivities of seven magnets that are ordered at 300 K, and Fe's current a polarisation of 21%, against 77% measured in a film (arXiv:2412.20531), but no crystal in those tests has f electrons among its bands. Those runs had passed the checks that this one failed."}}, "run_times": {"this_property": ["PBEsol single point, 2 runs (8 atoms, spin-polarised): 8 s (64 k-points) and 24 s (648 k-points) on 4 vCPUs (Intel Xeon).", "PBEsol relaxation (8 atoms, 294 k-points, spin-polarised, 7 steps): 38 s on 4 vCPUs (Intel Xeon).", "PBEsol DFPT electron–phonon coupling with its ground state and Boltzmann resistivity, 3 runs (8 atoms, 216 k-points, 8-point q-mesh, spin-polarised): from 13 min (4,096-point fine k- and q-mesh) to 2.4 h (32,768-point fine k- and q-mesh) on 60 vCPUs (Intel Xeon), summing to 3.6 h.", "Together these used 216 vCPU-hours."]}}